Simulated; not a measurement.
{"formula": "Li2Sr2Nb4O13", "space_group": "I4/mmm", "property": "effective masses", "method": {"name": "r²SCAN without spin–orbit coupling or phonons, as the bare bands' conductivity masses, averaged over each edge's carriers at 300 K", "program": "The DFT code and BoltzTraP2 26.3.1", "known_error": "We have no test on bands as narrow as its holes', whose masses depend strongly on the functional, and whose real carriers often hop as small polarons, while in our tests the electrons' masses of 12 semiconductors were 8% off HSE06's."}, "notes": ["A carrier's mass is the harmonic mean over directions.", "The distance to the next band is the least at one k-point, among the states within 0.1 eV of the edge.", "Values are capped at 50 mₑ. A heavier mass is only rough, and the interpolation's noise can make it far too light.", "Coordinates of k are in the reciprocal axes of the conventional cell.", "The remaining notes are on the crystal's structure and ground state.", "The gap in r²SCAN is typically 20 to 30% too narrow, by our tests."], "values": {"electron_mass_mₑ": 0.46, "electron_masses_by_direction_mₑ": {"in the ab plane": 0.31, "along c": "over 50"}, "electron_density_of_states_mass_mₑ": 1.2, "effective_density_of_conduction_states_at_300_K_per_cm3": 3.1e+19, "conduction_bottom_at": "Γ", "distance_to_the_next_conduction_band_eV": 0.0, "hole_mass_mₑ": 3.6, "hole_masses_by_direction_mₑ": {"in the ab plane": 2.5, "along c": 24}, "hole_density_of_states_mass_mₑ": 5.7, "effective_density_of_valence_states_at_300_K_per_cm3": 3.4e+20, "valence_top_at": "zone-boundary point k = (0.5, 0.5, 0)", "distance_to_the_next_valence_band_eV": 0.0}, "structure": {"cell": {"a": 3.947, "c": 34.02}, "sites": [["Li", "4d", 0, 0.5, 0.25], ["Sr", "4e", 0, 0, 0.3831], ["Nb", "4e", 0, 0, 0.0562], ["Nb", "4e", 0, 0, 0.1789], ["O", "2a", 0, 0, 0], ["O", "4e", 0, 0, 0.117], ["O", "4e", 0, 0, 0.2338], ["O", "8g", 0, 0.5, 0.0626], ["O", "8g", 0, 0.5, 0.1732]], "relaxed_in": "r²SCAN", "starting_structure": "a calculated one from the Materials Project"}, "ground_state": {"method": "r²SCAN", "program": "dft", "energy_above_hull_meV_per_atom": 24, "magnetic_order": "none"}, "notes_on_the_results": {"notes": ["Electrons, whose edge lies at Γ: 0.31 mₑ in the ab plane and 370 along c, with a harmonic mean of 0.46. Their density-of-states mass, with all bands and valleys, is 1.16 mₑ. At the edge's own wavevector, the next band lies 0.01 eV higher. Among the states within 0.1 eV of the edge, that vertical distance falls to zero."]}, "run_times": {"this_property": ["r²SCAN single point with band energies (21 atoms, 49 k-points, bands at 35 k-points): 22 s on 4 vCPUs (Intel Xeon).", "r²SCAN single point with band energies, 5 runs (21 atoms, 49 k-points): from 8 s (bands at 68 k-points) to 47 s (bands at 320 k-points) on 16 vCPUs (Intel Xeon), summing to 2.2 min.", "BoltzTraP2, band interpolation and Boltzmann transport (21 atoms, 12 bands, 476 irreducible k-points): 14 s on 4 vCPUs (AMD EPYC).", "Together these used 38 vCPU-minutes."]}}